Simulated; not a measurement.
{"formula": "MgSn", "space_group": "Amm2", "property": "optical response and colour of a metal", "method": {"name": "r²SCAN", "program": "dft", "known_error": "In our tests on 21 metals, its reflectance near 633 nm missed the measured one by 4 percentage points in the median, but by 19 to 28 in copper, TiN and AuAl₂, and in an earlier test by 38 in VN."}, "notes": ["The spectrum is that of independent particles, without local fields or spin–orbit coupling. The free electrons' damping isn't calculated, but taken as 0.1 eV. The transitions between bands are smeared by 0.1 eV, and their lifetimes, which would smooth peaks and dips, are left out.", "A reflectance is a flat surface's at normal incidence, and the colour is that of its mirror reflection in daylight. They and ε are means over polarisations. The film is free-standing and has that mean ε, and the sunlight is AM1.5G. The sphere is far smaller than the wavelength, and a value for a range is a mean over photon energy. The dip is the lowest clear local minimum from 390 to 750 nm, and its place is only rough.", "The lowest plasmon is taken as the first energy at which ε₁ rises through zero with an ε₂ under 2, or under 5 if that zero is sharp. The strongest peak of energy loss can lie far higher. Over 8 eV ε₁ often grazes zero, so the plasmon can be many eV wide, and another zero could have counted. Its energy hasn't been tested against measurement.", "The remaining notes are on the crystal's structure and ground state.", "r²SCAN puts grey tin, the reference for Sn, about 0.1 eV per atom too far below white tin, the metal (against the real difference in Mehl et al., arXiv:2010.07168). So a metal's formation energy can be about 0.1 eV too high for each Sn atom, as our fit to measured intermetallics also finds, with a wide scatter. That changes its energy above the hull only where elemental Sn is a competing phase."], "caution": "The crystal's structure or ground state is in some doubt; see the notes after the results.", "structure": {"cell": {"a": 4.948, "b": 3.341, "c": 17.394}, "sites": [["Mg", "2a", 0, 0, 0], ["Mg", "2a", 0, 0, 0.3388], ["Mg", "2b", 0.5, 0, 0.122], ["Sn", "2a", 0, 0, 0.6547], ["Sn", "2b", 0.5, 0, 0.4656], ["Sn", "2b", 0.5, 0, 0.7815]], "relaxed_in": "r²SCAN", "starting_structure": "a calculated one from the Alexandria database"}, "values": {"unscreened_plasma_energy_of_free_electrons_eV": 7.71, "least_unscreened_plasma_energy_over_polarisations_eV": 6.89, "polarisation_of_plasmon_and_onset": "along b", "lowest_plasmon_eV": 12.84, "interband_onset_eV": null, "reflectance_percent": {"450 nm": 75, "550 nm": 78, "633 nm": 83, "650 nm": 84}, "permittivity_at_633_nm": {"ε1": -27, "ε2": 17}, "dip_in_reflectance": {"wavelength_nm": 480, "reflectance_percent": 74}, "interband_ε2": {"0.5 eV": 121, "0.75 eV": 73, "1 eV": 46, "1.25 eV": 39, "1.5 eV": 33, "2 eV": 15, "3 eV": 11, "5 eV": 2.2}, "plasmonic_quality_−ε1/ε2_at_633_nm": 1.6, "colour_CIELAB": {"L*": 91, "a*": 2, "b*": 3, "C*": 4}, "sunlight_absorbed_by_an_opaque_piece_percent": 18, "daylight_through_a_10_nm_film_percent": 19, "width_of_hyperbolic_range_eV": 0.0, "absorption_of_a_small_sphere_in_water_um2_per_um3": {"400 to 700 nm": 9.2, "700 to 1350 nm": 1.7}, "mean_interband_ε2_from_800_to_2500_nm": 57}, "ground_state": {"method": "r²SCAN", "program": "dft", "energy_above_hull_meV_per_atom": 174, "magnetic_order": "none"}, "notes_on_the_results": {"notes": ["The free electrons' plasma energy is 7.71 eV (7.5 along a, 8.7 along b and 6.9 along c). The plasmon is given for light polarised along b, where the crystal conducts best. With the transitions between bands, the lowest plasmon lies at 12.84 eV, where that polarisation's ε₁ rises through zero and ε₂, with the free electrons' part, is 0.14.", "For light polarised along b, the ε₂ of the transitions between bands is already over 1 at 0.3 eV, the lowest energy that is looked at, so no onset is given. A clear window, in which it stays under 1 just above the plasmon, is looked for only where the plasmon lies under 5 eV.", "At 633 nm, depending on the polarisation, it reflects 83% along a, 86% along b and 81% along c, a contrast of 6 points by the unrounded values.", "The absorption of a small sphere of it in water has no strong, clear peak between 0.5 and 5 eV, but rises to 85 μm² per μm³ by 5 eV. The sphere's plasmon needs ε₁ near −3.5 and a small ε₂.", "The remaining notes are on the crystal's structure and ground state.", "Another structure of this formula, one from the Materials Project in space group R-3m, lies 70 meV per atom below the crystal."]}, "run_times": {"this_property": ["r²SCAN single point with independent-particle optics (6 atoms, 450 k-points, 225-point k-mesh for the optics, 79 bands, k·p interpolation between the k-points): 38 s on 4 vCPUs (AMD EPYC)."]}}